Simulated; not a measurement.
{"formula": "Cs3NaHg2Cl8", "space_group": "P-3m1", "property": "refractive index and optical absorption", "method": {"name": "r²SCAN+rVV10 by independent particles, moved to HSE06's gap, without excitons, local fields, phonons or spin–orbit coupling", "program": "dft", "known_error": "In our tests on 54 crystals with direct gaps over 1.2 eV, it missed the refractive index measured below the gap by 3% on average, while Abbe numbers were about a quarter too high, and absorption near the edge was often only half the measured."}, "notes": ["If p, d or f levels of Hg form a band edge, spin–orbit coupling mixes them, which can shrink the spread between polarisations.", "The onsets rest on HSE06's gap, which is too narrow in such halides, and leave out excitons, which lower a real edge and so take back part of that error. In our tests on five, that gap lay from 1.5 eV under the measured edge of absorption to 0.3 above it.", "The remaining notes are on the crystal's structure and ground state.", "The gap of a halide in r²SCAN+rVV10 is typically 25 to 35% too narrow, by our tests."], "structure": {"cell": {"a": 7.347, "c": 9.777}, "sites": [["Cs", "1a", 0, 0, 0], ["Cs", "2d", "1/3", "2/3", 0.392], ["Na", "1b", 0, 0, 0.5], ["Hg", "2d", "1/3", "2/3", 0.8116], ["Cl", "2d", "1/3", "2/3", 0.0562], ["Cl", "6i", 0.1612, 0.8388, 0.6814]], "relaxed_in": "r²SCAN+rVV10", "starting_structure": "a calculated one from the Alexandria database"}, "values": {"refractive_index_at_long_wavelengths": 1.71, "electronic_permittivity": 2.92, "refractive_index_at_589_nm": 1.74, "refractive_index_at_589_nm_by_polarisation": {"across c": 1.72, "along c": 1.79}, "birefringence_at_long_wavelengths": 0.068, "birefringence_at_589_nm": 0.073, "abbe_number": 28, "onset_of_direct_absorption_at_1_per_μm_eV": 4.19, "onset_above_band_gap_eV": 0.01, "onset_of_direct_absorption_at_10_per_μm_eV": 4.7, "direct_absorption_at_589_nm_per_μm": 0, "efficiency_of_an_ideal_solar_cell_0.5_μm_thick_by_direct_absorption_percent": 0.0}, "ground_state": {"method": "r²SCAN+rVV10", "program": "dft", "energy_above_hull_meV_per_atom": 39, "magnetic_order": "none"}, "notes_on_the_results": {"notes": ["Every transition is moved up by 0.89 eV, which makes the least direct gap 4.18 eV, as in HSE06. That is also its band gap.", "The transition across r²SCAN+rVV10's least direct gap, at Γ, is allowed: its Kane energy 2|p|²/m is 2.82 eV, as a mean over polarisations (4.2 across c and 0.00 along c). That is summed over the 2 transitions within about 0.03 eV of the lowest.", "Some polarisation reaches 1 per μm at 4.18 eV, and at 4.59 eV all of them do, a spread of 0.41 eV. By axis, it is first reached at 4.18 eV across c and 4.59 eV along c.", "Up to 11 eV, the mean ε₂, smoothed by 0.1 eV, has peaks of 2.1 at 5.2 eV, 1.8 at 6.7 eV, 3.5 at 8.8 eV and 4.6 at 10.2 eV."]}, "run_times": {"this_property": ["HSE06 single point with band energies (14 atoms, 18 k-points, bands at 2 k-points): 26 s on 16 vCPUs (Intel Xeon).", "r²SCAN+rVV10 single point with independent-particle optics (14 atoms, 36 k-points, 145 bands, k·p interpolation between the k-points): 54 s on 4 vCPUs (Intel Xeon).", "r²SCAN+rVV10 single point with independent-particle optics (14 atoms, 36 k-points, 1 k-point for the optics, 33 empty bands): 33 s on 4 vCPUs (Intel Xeon).", "Together these used 13 vCPU-minutes."]}}